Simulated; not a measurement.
{"formula": "Li2ZnSnTe4", "space_group": "Pc", "property": "orbital make-up of the electronic states", "method": {"name": "r²SCAN+rVV10, with Löwdin's projections of the states", "program": "our DFT code", "known_error": "In our tests on 61 crystals, our DFT code and VASP agreed within 0.05 eV on a centre and 1 point on a share nine times in ten, but another choice of orbitals often changes a share by 10 to 60% of itself, and typically moves a centre by 0.1 eV, or by 0.3 for an early metal's d and 0.7 for a metal's p."}, "notes": ["Our DFT code projects the states on free atoms' orbitals, made orthogonal by Löwdin's method, and our own script averages over energy, so counts and shares are approximate.", "A shell's centre is the mean energy of the middle 80% of its filled states, over all its element's atoms, and its marks are the means around their 10% and 90% points. Its count includes its share of the bonds, so a formally empty shell has one too.", "In our tests against measurement (in arXiv:1505.05245 and arXiv:2007.11150), r²SCAN put the d states of Zn and Cd 1.6 to 3.2 eV too high.", "Energies are from the valence-band top, and states are counted down to −17 eV. A shell may have gaps between its marks, so its centre is a mean and needn't be a level. Weight in a distant band can pull a mark far out, and the centre too.", "The shares of the highest filled and the lowest empty state are means over any states that are degenerate with them. Those within 0.3 eV can differ, since a flatter band nearby can outweigh that state.", "The rest of the states lies in shells that aren't named, such as most elements' outer s, or in no orbital, as between the atoms. Most metals' empty p shells aren't projected on, so their neighbours' counts and shares take in part of that weight.", "These states are calculated without spin–orbit coupling, which would split Sn 5p and Te 5p.", "The remaining notes are on the crystal's structure and ground state.", "The gap in r²SCAN+rVV10 is typically 20 to 30% too narrow, by our tests.", "With spin–orbit coupling a gap in r²SCAN+rVV10 is usually too narrow, so it needn't be nearer the real one than the gap without."], "structure": {"cell": {"a": 7.272, "b": 7.598, "c": 11.565, "beta": 129.02}, "sites": [["Li", "2a", 0, 0.1571, 0], ["Li", "2a", 0.2607, 0.3354, 0.757], ["Zn", "2a", 0.7549, 0.3245, 0.2504], ["Sn", "2a", 0.5069, 0.1722, 0.503], ["Te", "2a", 0.1174, 0.3293, 0.2491], ["Te", "2a", 0.3871, 0.1707, 0.0086], ["Te", "2a", 0.6344, 0.3471, 0.7535], ["Te", "2a", 0.8837, 0.1847, 0.4992]], "relaxed_in": "r²SCAN+rVV10", "starting_structure": "a guess, made by putting other elements into another crystal's structure, and relaxing or resizing it with learned potentials"}, "values": {"filled_shells": {"Zn 3d": {"electrons_per_atom": 10.0, "centre_eV": -6.6, "lower_mark_eV": -6.8, "upper_mark_eV": -6.4}, "Sn 5s": {"electrons_per_atom": 1.4, "centre_eV": -7.78, "lower_mark_eV": -11.4, "upper_mark_eV": -5.8}, "Sn 5p": {"electrons_per_atom": 2.2, "centre_eV": null, "lower_mark_eV": null, "upper_mark_eV": -1.7}, "Te 5s": {"electrons_per_atom": 1.8, "centre_eV": -10.58, "lower_mark_eV": -11.4, "upper_mark_eV": -7.5}, "Te 5p": {"electrons_per_atom": 4.8, "centre_eV": -1.79, "lower_mark_eV": -4.1, "upper_mark_eV": -0.6}}, "shares_within_0.3_eV_of_the_valence_band_top_percent": {"Te 5p": 96, "Zn 3d": 1, "Sn 5p": 1, "the rest": 2}, "shares_within_0.3_eV_of_the_conduction_band_bottom_percent": {"Te 5p": 60, "Sn 5s": 27, "Te 5s": 2, "Sn 5p": 2, "the rest": 8}, "shares_of_the_highest_filled_state_percent": {"Te 5p": 97, "Zn 3d": 1, "the rest": 2}, "shares_of_the_lowest_empty_state_percent": {"Te 5p": 58, "Sn 5s": 28, "Te 5s": 3, "Sn 5p": 2, "the rest": 9}}, "ground_state": {"method": "r²SCAN+rVV10", "program": "our DFT code", "energy_above_hull_meV_per_atom": 6, "magnetic_order": "none"}, "notes_on_the_results": {"notes": ["Part of Sn 5p lies far down, among the s bands, which pull its lower mark down to −10.6 eV, and can pull its centre too, which comes out at −4.08 eV, so neither is given as a value."]}, "run_times": {"this_property": ["Our DFT code, r²SCAN+rVV10 single point with density of states (16 atoms, 48 k-points, 448-point k-mesh for the density of states): 3.8 min on 16 vCPUs (Intel Xeon)."]}}